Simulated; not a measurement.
{"material": "amorphous Si₆₃Mg₃₇ oxide", "nominal_atomic_percent": {"Mg": 14.07, "O": 61.98, "Si": 23.95}, "how_its_cells_were_made": "The learned potential PET-MAD-S 1.6 cooled 6 melts of about 100 atoms (starting temperature 3800 to 4200 K) at 84 to 92 K/ps, with its pressure corrected to DFT's, to 45% of their starting temperature, and then to 300 K in a few ps. VASP, in r²SCAN+rVV10 without spin, then relaxed each glass's atoms and volume at 0 K. Springs kept the hot anions from pairing. So fast a quench leaves more disorder than a real glass has, and the composition may really crystallise or unmix.", "cell": "Number 3 of 6. One cell's values scatter about the glass's.", "atoms_in_the_cell": {"Mg": 14, "O": 62, "Si": 24}, "structure": {"method": "A learned potential's quench, last relaxed in r²SCAN+rVV10 by our DFT code.", "cubic_cell_side_angstrom": 10.718, "positions_angstrom": {"Mg": [[3.22, 5.46, 4.68], [6.07, 6.91, 1.86], [7.81, 10.3, 2.09], [9.96, 9.68, 7.37], [7.84, 5.78, 3.97], [7.79, 7.9, 10.02], [3.5, 4.63, 1.7], [8.89, 2.89, 0.73], [2.84, 10.08, 1.65], [10.29, 2.3, 8.47], [10.22, 8.78, 1.74], [1.3, 0.13, 9.52], [3.22, 1.83, 3.01], [9.19, 7.93, 5.21]], "O": [[5.44, 7.42, 7.03], [1.06, 4.07, 4.75], [2.18, 6.2, 0.72], [0.58, 4.36, 0.07], [6.13, 8.93, 2.27], [8.94, 5.81, 8.02], [10.56, 1.92, 3.94], [10.45, 6.65, 1.12], [1.45, 6.55, 4.59], [3.97, 6.92, 9.07], [5.8, 3.04, 7.27], [8.47, 6.0, 10.49], [10.33, 7.77, 6.83], [10.35, 8.21, 3.64], [8.53, 9.35, 0.5], [9.08, 8.75, 8.89], [6.65, 5.02, 9.08], [4.76, 1.25, 8.81], [2.24, 1.8, 4.91], [9.59, 5.8, 4.81], [4.83, 1.6, 5.32], [4.29, 3.84, 9.28], [4.89, 9.45, 9.44], [2.85, 8.08, 7.11], [6.51, 3.44, 4.73], [3.65, 6.38, 2.79], [1.92, 8.33, 2.55], [6.84, 10.55, 4.02], [7.31, 7.38, 5.12], [6.07, 7.48, 10.64], [8.96, 3.52, 9.47], [1.15, 10.05, 7.67], [9.77, 10.6, 2.46], [3.63, 5.62, 6.54], [0.33, 9.53, 0.01], [2.51, 3.01, 1.33], [1.65, 0.62, 2.48], [9.03, 9.95, 5.64], [5.01, 8.66, 4.66], [10.67, 2.15, 1.29], [5.01, 5.23, 0.66], [3.7, 8.25, 0.74], [5.39, 0.68, 0.54], [9.78, 0.45, 9.16], [4.2, 10.66, 3.03], [6.41, 3.11, 10.69], [5.49, 2.6, 2.37], [1.64, 9.2, 5.11], [3.94, 3.9, 3.68], [2.98, 0.08, 10.54], [7.44, 1.38, 6.06], [3.35, 10.59, 6.46], [8.9, 4.43, 1.89], [6.62, 9.61, 6.45], [6.17, 5.27, 3.1], [0.11, 2.29, 6.6], [7.71, 1.46, 1.43], [3.21, 2.48, 7.21], [0.49, 6.55, 9.24], [8.1, 6.92, 2.24], [0.53, 5.39, 6.88], [1.19, 2.12, 9.7]], "Si": [[6.24, 1.94, 1.08], [1.19, 2.86, 0.41], [8.96, 5.91, 1.36], [2.88, 7.26, 1.74], [3.37, 1.4, 6.01], [5.56, 4.41, 10.13], [5.43, 9.71, 3.47], [3.94, 6.91, 7.41], [10.43, 6.48, 7.78], [0.71, 2.49, 5.17], [4.49, 2.7, 8.17], [0.73, 5.95, 0.0], [1.14, 8.1, 4.06], [0.11, 1.05, 2.58], [4.48, 0.2, 9.99], [6.11, 8.2, 5.81], [0.34, 5.44, 5.27], [6.18, 2.35, 5.87], [7.56, 10.56, 5.53], [9.59, 9.8, 10.03], [4.67, 7.98, 10.08], [8.27, 4.95, 9.21], [2.21, 9.45, 6.63], [5.56, 3.85, 3.46]]}}, "density": {"method": "The volume that VASP's r²SCAN+rVV10 gave after the learned potential's quench.", "known_error": "It was 4% from the measured density (root mean square) in 45 oxide glasses and dense films.", "g_per_cm3": 2.71}, "thermal_conductivity": {"method": "Calculated by the harmonic theory of Allen and Feldman, in r²SCAN+rVV10 without spin, by our plane-wave PAW DFT code. That relaxed the cell's atoms again at its volume, to 0.003 eV/Å, and found its force constants by perturbation theory, at 500 eV and Γ. They were interpolated to 4×4×4 wavevectors, with the long-ranged forces of the Born charges. A mode's diffusivity sums its couplings to the others by the heat flux, and we gave that sum's delta function a Gaussian's standard deviation of 1.4 meV, which is four spacings of the lower half of the modes. The modes have Bose–Einstein statistics, and the structure is frozen at every temperature. Anharmonicity, the long free paths of sound waves, any electrons' heat and a film's interfaces are left out.", "known_error": "It usually reads low, and it failed its check on films. For about 55 bulk oxide glasses at room temperature, it gave a median 0.8 of the measured value, and 0.65 to 1.1 for eight in ten. About a quarter of those were measured as diffusivities, which we multiplied by our own heat capacities. For 19 oxide and nitride films the median was 0.8 too, but that range was 0.5 to 1.6, and it predicted the changes between one laboratory's films no better than assuming none. In–Zn and In–Ga–Zn oxides read 0.45 to 0.75, and no oxide of Hf or Zr could be checked. Other temperatures are nearly unchecked, and the cold values can be much lower still, as Si₃N₄'s was at 100 K.", "at_300_k_w_per_m_k": 0.985, "along_x_y_and_z_at_300_k_w_per_m_k": [0.922, 0.966, 1.07], "by_temperature_w_per_m_k": {"100 K": 0.459, "150 K": 0.668, "200 K": 0.812, "250 K": 0.913, "300 K": 0.985, "400 K": 1.08, "500 K": 1.14, "600 K": 1.18}}, "dielectric_response": {"method": "Perturbation theory in r²SCAN+rVV10 by our DFT code, on a shifted 2×2×2 mesh, with the ions' part from the harmonic modes at Γ. One soft mode can dominate that part in a cell.", "known_error": "These weren't themselves checked against measurements. In 356 oxide cells both constants were a median 2% above those of a method in VASP, whose static constant erred by about 25% against measured oxides. That one was 1.6 to 1.8 times too high for five of nine films with much La or Zr, and only 0.4 to 0.6 of the four highest measured constants, those of Nb₂O₅, SrTa₂O₆, LaLuO₃ and a bismuth borate.", "electronic_dielectric_constant": 2.48, "static_dielectric_constant": 5.82, "mean_born_charges_e": {"Mg": 2.05, "O": -1.67, "Si": 3.11}}, "run_times": ["r²SCAN+rVV10 relaxation, perturbation theory with a field and Allen–Feldman sums in our DFT code (100 atoms): 426 s on 16 vCPUs (AMD EPYC)."]}